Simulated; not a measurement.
{"film": "amorphous Ga–Zn oxide (Ga:Zn = 2:1)", "defect": "one added H", "method": "Plane-wave PAW DFT in VASP 6.6.1, with the potentials In_d, Ga_d_GW, Zn, O and H, at 450 eV, in a periodic amorphous cell of about 72 metal atoms, made self-consistent at the one k-point (¼, ¼, ¼). Each run begins with a rough one in PBEsol, which in a charged cell gives a BRMIX warning, as it starts from neutral atoms. Every run is a single point at a structure that r²SCAN relaxed in our DFT code, in a cell that a learned potential had quenched. A defect's structure is a minimum from a search about one site. It needn't be the lowest there, nor its charge the stable one. The cell has one defect for about 100 O, and a uniform background cancels any charge. Its O are matched to the perfect film's by the least movement, which also names any vacant site, and a distance from the defect is from the nearest of that site and its H. r²SCAN and LAK are meta-GGAs, and HSE06 is a screened hybrid. A shift is a core electron's binding energy, as XPS sees it, less its element's mean in the perfect cell. An initial-state shift has no hole, and is that of the depth of r²SCAN's 1s level, for the metals too. A shift with the hole comes from the cost in total energy of taking an electron from one atom's O 1s, In 3d, Ga 2p or Zn 2p shell and out of the cell, while the valence electrons relax, without spin, and the atoms and the other core electrons are held. That cost less the 1s level's depth is set against its mean over eight O, or two atoms of that metal, drawn at random from the perfect cell, and the difference is added to the initial-state shift. A defect's cell is aligned with the perfect one on the levels of the half of the atoms that lie furthest from the defect. The atoms described are any hydroxyl's O, the nearest metal to any H on metal and, where electrons are trapped, the nearby metal or pair of metals whose spheres gain most s electrons in r²SCAN. Beside an H, those must also match the metals that hold the electrons in our DFT code. If that leaves no O or no metal, the most changed one is added, which is that within 4 Å whose 1s level the defect moves most, up or down. In, Ga and Zn count as bonded to O within 2.65, 2.35 and 2.5 Å, and to H within 2.45, 2.2 and 2.25, and H to O within 1.3.", "film's_making": "The film is modelled by 8 cubic, periodic and stoichiometric cells of 168 atoms, with no surface and no hydrogen of their own. A learned potential cooled each from a melt, at 10 K/ps from 1,900 to 700 K, at no pressure. r²SCAN relaxed the cells to zero pressure, though a cube keeps a shear stress of about 1 GPa, and aged them: it put a vacancy (neutral, and +2) or a proton at each O, or a hydride beside each metal atom, relaxed, undid that and relaxed again, and kept any form that was over 0.04 eV lower with no O–O or metal–metal bond. A wider search can still find lower ones. A sputtered or ALD film isn't made so, and its structure may differ.", "known_errors": "An initial-state shift can have the wrong sign beside a defect: in our first 450 or so defects, r²SCAN's hole added 0.4 to 1.0 eV at a hydroxyl, and took 0.3 to 1.0 eV from a metal with trapped electrons, 0.2 ± 0.1 from a hydride's metal and 0.1 ± 0.2 from an O beside a vacancy. Beside a charged defect that was alone, with no free carriers, the shifts would be roughly 0.2 eV higher for each positive charge and lower for each negative one, which can be 100% of them, and that isn't added. The few drawn atoms leave the zero of the shifts with a hole unsure by about 0.04 eV, or 8% of a shift of 0.5 eV. In five defects' cells, a cutoff of 600 eV or four k-points moved r²SCAN's shifts by at most 0.01 eV, or 2% of their mean size. Between gases, such shifts were within about 5% of those of PySCF with all electrons, though each metal had only two or three gases. No larger cell was tried, and no second code has repeated a film.", "lab_check": "Against hydroxyls' measured O 1s shifts in eight crystalline hydroxides and oxyhydroxides, r²SCAN's were 14% (0.16 eV) off on average, mostly too small, which passes our bar of 25%. LAK's and HSE06's were 12% off. In amorphous InGaZnO₄, ZnGa₂O₄ and ZnAl₂O₄, seven separations of O 1s from a metal's line, less the same in that metal's own oxide, were 92% (0.23 eV) off in r²SCAN, which misses that bar, though the sources themselves scatter by 0.1 to 0.3 eV. The shifts of metal–metal bonds in GaSe and InSe had the right sign and were 33% too small, but are too few for a test. No shift at a vacancy or a hydride was checked.", "series": "XPS shifts: added H atoms in amorphous Ga–Zn oxide (Ga:Zn = 2:1)", "cell": {"name": "cell 8, site 148", "atoms_with_no_defect": "Ga48 Zn24 O96", "side_Å": 12.94, "film's_density_g/cm³": 5.08}, "charge": "−1", "hydrogen_is": "a hydroxyl", "atoms_within_4_Å_of_the_defect_or_described_below,_by_their_numbers_in_this_cell,_xyz_in_Å": "H 168: 0.00 0.00 0.00; O 81: 0.04 -0.59 -0.77; O 140: 0.17 2.01 0.87; Ga 5: 0.42 -2.40 -0.22; Zn 49: 0.60 0.79 -2.28; Ga 37: 0.72 1.11 2.41; O 132: 0.91 -2.15 1.54; Zn 57: -1.54 -1.47 -1.85; O 148: -1.23 1.85 -1.80; Ga 32: -1.29 2.55 -0.09; O 128: 2.33 0.49 1.73; O 112: 2.18 1.43 -1.40; O 80: -0.48 -0.03 3.14; O 75: -1.50 -2.86 -0.43; Zn 62: 1.77 2.80 -0.09; O 155: 3.02 -1.31 -0.46; O 164: -2.93 1.73 0.23; Zn 56: 2.77 -1.40 1.48; O 139: -0.30 -1.33 -3.36; Ga 36: 3.62 0.26 -1.16; O 124: -3.09 -0.51 -2.16; Ga 40: -3.38 1.24 -1.53; Zn 71: -2.42 -2.88 1.28; Ga 20: 1.39 -4.43 -1.02", "about_this_form": ["A wider search in r²SCAN has since found a lower form at this site and charge.", "Its H is bonded as at charge +1, and metals nearby trap the two further electrons. Except in Ga-rich films with no In, such forms nearly always lie over their site's form at +1 in HSE06, even with the Fermi level at the conduction edge.", "The film doesn't go back once this defect is undone, so its changes include a lasting rearrangement."], "atoms": [{"line": "O 1s of atom 81", "is": "a hydroxyl's O", "neighbours_(and_how_many_O_each_metal_has)": "Ga at 1.94 Å (3 O), Zn at 2.10 Å (4 O), Zn at 2.12 Å (4 O); H at 0.971 Å", "from_the_defect_Å": 0.97, "in_the_perfect_film": "Ga at 1.80 Å (4 O), Zn at 1.91 Å (4 O), Zn at 1.93 Å (4 O)", "moved_from_there_Å": 0.29, "initial-state_shift_in_r²SCAN_eV": 0.78, "of_which_the_change_from_the_perfect_film_eV": 1.66, "shift_with_the_hole_eV": {"r²SCAN": 1.27, "LAK": 1.38, "HSE06": 1.28}}, {"line": "Ga 2p of atom 5", "is": "a metal with a share of the trapped electrons", "neighbours": "O at 1.85, 1.94 and 1.99 Å; nearest metal Ga at 2.38 Å", "from_the_defect_Å": 2.45, "in_the_perfect_film": "O at 1.80, 1.83, 1.90 and 1.99 Å; nearest metal Zn at 2.68 Å", "moved_from_there_Å": 0.35, "s_electrons_gained_in_r²SCAN": 0.14, "initial-state_shift_in_r²SCAN_eV": 0.08, "of_which_the_change_from_the_perfect_film_eV": 0.16, "shift_with_the_hole_eV": {"r²SCAN": -0.34, "LAK": -0.35, "HSE06": -0.38}}, {"line": "Ga 2p of atom 20", "is": "a metal with a share of the trapped electrons", "neighbours": "O at 1.85, 1.85 and 1.89 Å; nearest metal Ga at 2.38 Å", "from_the_defect_Å": 4.75, "in_the_perfect_film": "O at 1.82, 1.82, 1.85 and 1.88 Å; nearest metal Zn at 2.98 Å", "moved_from_there_Å": 0.68, "s_electrons_gained_in_r²SCAN": 0.09, "initial-state_shift_in_r²SCAN_eV": -0.09, "of_which_the_change_from_the_perfect_film_eV": -0.24, "shift_with_the_hole_eV": {"r²SCAN": -0.5, "LAK": -0.55, "HSE06": -0.53}}], "other_atoms_within_4_Å": {"columns": "the atom (and its neighbours), its distance from the defect in Å, its initial-state shift in r²SCAN, and the change in that from the perfect film, in eV", "rows": ["O 140 (Ga2Zn) 2.19 0.23 0.16", "Zn 49 (4 O) 2.49 -0.15 0.45", "Ga 37 (4 O) 2.75 -0.08 -0.04", "O 132 (Ga2Zn) 2.80 -0.28 -0.30", "Zn 57 (4 O) 2.82 0.19 0.34", "O 148 (Ga3Zn, was Ga2Zn) 2.86 -0.12 0.17", "Ga 32 (4 O) 2.86 0.23 0.14", "O 128 (Ga2Zn) 2.94 -0.35 -0.11", "O 112 (GaZn2) 2.96 -0.57 0.06", "O 80 (Ga2Zn) 3.18 -0.24 -0.36", "O 75 (GaZn3) 3.26 0.20 0.13", "Zn 62 (4 O) 3.31 0.16 0.20", "O 155 (GaZn2) 3.33 -0.56 -0.45", "O 164 (Ga3) 3.41 0.47 -0.01", "Zn 56 (4 O) 3.43 -0.56 -0.22", "O 139 (Ga2Zn, was Ga3) 3.63 -0.29 -0.53", "Ga 36 (4 O) 3.81 -0.73 -0.07", "O 124 (Ga2Zn) 3.81 -0.14 0.10", "Ga 40 (5 O, was 4 O) 3.91 -0.05 -0.01", "Zn 71 (4 O) 3.98 -0.08 -0.08"]}, "initial-state_shifts_in_r²SCAN_of_the_cell's_95_O_other_than_a_hydroxyl's": {"mean_change_from_the_perfect_film_of_the_11_within_4_Å_eV": -0.1, "greatest_eV": {"here": 0.77, "at_the_same_sites_in_the_perfect_film": 0.85}, "number_over_+0.8_eV": {"here": 0, "at_the_same_sites_in_the_perfect_film": 1}}, "rough_addition_to_the_shifts_beside_the_defect_if_it_were_alone,_with_no_background_or_free_carriers,_as_a_point_charge_in_the_film's_calculated_static_permittivity_eV": -0.25, "mean_seconds_for_one_hole_on_16_vCPUs,_with_the_last_two_starting_from_r²SCAN's_orbitals": {"the start in PBEsol": 283, "r²SCAN": 345, "LAK": 316, "HSE06": 3042}, "run_times": ["r²SCAN ground state, with core levels and field gradients, in VASP, 2 runs (168 to 169 atoms): 736 to 740 s each on 16 vCPUs (AMD EPYC).", "single points with a core hole in r²SCAN, then LAK, then HSE06, in VASP, 3 runs (169 atoms): 3,297 to 4,589 s each on 16 vCPUs (AMD EPYC, Intel Xeon).", "LAK ground state, with core levels and field gradients, in VASP (169 atoms): 588 s on 16 vCPUs (Intel Xeon).", "HSE06 ground state, with core levels and field gradients, in VASP (169 atoms): 3,566 s on 16 vCPUs (AMD EPYC)."]}